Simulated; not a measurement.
{"film": "RhAl", "face": "RhAl(110)", "precursor": "RhH(PF3)4", "co_reactants": ["Al(CH3CH(CH2)CH3)3"], "abbreviations": {"CH3CH(CH2)CH3": "isobutyl, C4H9"}, "about": "A calculated cycle of thermal atomic layer deposition (ALD), in growth on one face of the film itself, so it says nothing of nucleation on another material. Its values are calculated, and use a measurement only where they say so. The precursor and the process may never have been tried, and volatility wasn't calculated. * marks an adsorbed species, (g) a gas and (s) a solid. Formulas show which atoms are joined, and no multiple bonds.", "caveat": "In rev-vdW-DF2's tests of this slab with Cl, CO and an adatom, a finer k-mesh than the energies' moved an energy of adsorption by up to 0.04 eV (2.3%), a wider cell (where the site was the same) by 0.009 eV (0.5%), and more held layers by 0.06 eV (3.7%), where the percentages are of those energies' mean size.", "series": ["Thermal ALD on RhAl(110) with Al(CH3CH(CH2)CH3)3, in which the metal's precursor changes", "Thermal ALD on RhAl(110) from RhH(PF3)4, in which the co-reactant changes", "Thermal ALD from RhH(PF3)4 and Al(CH3CH(CH2)CH3)3, in which the film or its face changes"], "conditions": "RhH(PF3)4 at 10 Pa for 2 s, then Al(CH3CH(CH2)CH3)3 at 100 Pa for 10 s, each followed by 5 s in vacuum.", "method": {"slab": "The slab was cut from the crystal at rev-vdW-DF2's lattice (a = 2.990 Å), and is 6.4 Å thick, with its lowest 50% of atoms held and Al and Rh outermost. In rev-vdW-DF2 it had the lowest surface energy of 8 endings of 5 low-index faces that aren't polar, each in its smallest cell, at chemical potentials midway between those of the film's equilibria with its two neighbouring solids.", "dft": "Plane-wave PAW DFT in our DFT code. Each adsorbed fragment and each step was calculated alone on a slab about 11 to 14 Å wide. Learned potentials proposed poses and paths, and rev-vdW-DF2 gave the structures and the adsorbates' harmonic vibrations. r²SCAN+rVV10, optB88-vdW and RPBE are single points on those. optB88-vdW is close kin to rev-vdW-DF2, so their agreement shows little. RPBE has no dispersion, and can leave a molecule unbound on those structures, which acts as a false barrier to its landing, so its kinetics means little for bulky precursors.", "network": "The steps were listed by rule: the loss of each ligand, the scissions of small fragments, chosen transfers of H and of ligands, and the ways to volatile products. A step outside that list may be faster. A metal complex or silane that any of our cycles doses is taken only in the pose in which it lands, even where a step makes it on the face. Some have a form that is lower by 0.2 to about 2 eV, so such a step can be far too slow. A larger ligand breaks down only by the one or two routes that a rough search with the learned potential PET-MAD found easiest, and takes H in one order. That choice matters: for one Ru precursor, adding other cycles' carbon fragments cut the growth 7 to 600 times, and the precursor's own deposition thousands of times. The co-reactant by itself runs on all this cycle's steps, which depend on the precursor's ligands, so its own deposit, and whether growth counts as self-limited, can differ greatly between cycles on one face.", "rates": "Harmonic transition-state theory, on the adsorbates' own modes less a saddle's lowest, with those under 50 cm⁻¹ raised to that, and ideal gases with their full entropy. There's no tunnelling, and equivalent paths count once. Diffusion and a molecule's landing in its adsorbed state are assumed to have no barrier. An atom joins or leaves a solid, with no barrier, as a bare adatom. On a flat face a lone one usually lies well above the solid, so the last ligand may leave more easily at a real step or island. A metal atom can also do so with one of the face's O, as at a kink, and in a further run with one halogen. Either can give etching, which may or may not be real. Where DFT's layers of a compound film's own elements, or of Al or Zn, gather into islands, atoms also pass straight between those and the solids, which can speed etching as well as growth, though a step's values are a lone adatom's. Other atoms first have to leave theirs.", "simulation": "Our own mean-field rate equations, with 15 sites a nm² and nothing fitted to measurements, ran from the clean face for up to 100 cycles. Residues can go on building up for thousands, so even a growth that isn't marked as still changing may later fall, or stop. By-products never return, one with a metal, Si or B but no C or H leaves no faster than its vapour pressure in that functional allows (where it isn't also a reactant, and the calculated solids and 100 Pa of O2 can make it up; RPBE's is often many powers of ten above the others', and can give false etching), and the face keeps its structure. In a cycle, residues stay on top and block the face, and a solid that their chemical potentials favour is only noted. The precursor was also run by itself, on the steps that all its cycles on this face share, and once more with its metal's carbides, nitrides, oxides and phosphides free to grow and one atomic layer of the film within reach. Any carbon of its own can also become graphite, with no barrier, in a third such run, and in no other. In those three its own O, and its N except on a nitride, are crowded as its other fragments are. No other solid has a surface of its own, so the model can miss the growth of an oxide that ends a real window. The cycles ended sooner only where they repeated exactly, or were very slow to integrate. Any others are marked as still changing if their deposit varied by over 5% plus 0.005 atoms a nm² in the last 30, unless they swing. A swing's mean can depend on the time steps. The metal and each calculated compound of the film's two elements can grow, with no barrier to nucleation or to mixing, though a bare metal atom reaches a compound only through its pure solid, and one atomic layer of the earlier film can react in each cycle, or in the whole of a reactant's run by itself. Many windows rest on that depth. Bare foreign adatoms that are under 1e-20 a site name no solid, unless the face also holds islands of them, or bare carbon chains.", "crowding": "A fragment's binding weakens as in DFT's layers of it, or of one with the same two or more atoms other than H, and steeply beyond the densest, which a small cell can make too sharp for a large ligand. Any other, and NH3, is raised by the layer's spreading pressure times its van der Waals footprint, and if it's volatile by at most its binding. Any attraction in DFT's layers is left out, unless single atoms gather into islands. A gas with a calculated vapour pressure counts as volatile above 1e-4 Pa, a sharp switch that can itself start or stop the growth. Only this cycle's own layers lend their curves, so another cycle on this face may crowd the same fragment differently. A molecule that may lie on top of the layer takes almost no room, so one that evaporates slowly can pile up past a layer. A metal complex's saddle is raised as its reactants are, and any other by the mean of its two sides. There are no hydrogen bonds between unlike species, so NH3 and H2O are hindered too much. In 5678 of our rev-vdW-DF2 calculations of a fragment or a saddle in a layer of another, made after this rule was chosen, the mean rise was 0.52 eV, and 0.80 eV by this rule, whose mean error was 0.50 eV (77% of the rises' mean size). 40% of those layers were of O, CO, Cl or F, and 75% on pure metals. A full layer can jam, since a step's products need their whole size in it, which can give a false lack of growth. Growth can be very sensitive to those sizes: making one residue 7% smaller cut one cycle's a hundredfold, and giving fragments that differ only in H their own sizes, in place of one, moved some onsets by over 200 K, in several functionals alike. The model also assumes that H crowds only H, that bare metal atoms crowd only each other, that a co-reactant's own O, N, halogen, Si, B, Al or Zn species crowd only each other (but for O beside a halide or oxide precursor), and that all the rest crowd each other. In DFT's layers those groups do crowd each other. The assumption stands in for a real layer's defects and for reactions on top of it, so the groups' amounts can add up to more than a real face holds. One further run has a single group. Where a layer was calculated in two cells, and its lone fragment binds more strongly in the wider one than in the narrower, that gain is left out, as is any smaller repulsion."}, "checks_against_measurements": ["This model missed our pass mark against published processes (70% of each outcome right, and temperatures within 50 K, better than guessing their median and 75% in order). So did an earlier version, whose cases guided its changes. It ran at its own doses, on flat faces, and is fitted to no case, but wasn't built blind to any. Growth counted, self-limited or not, at any temperature that the paper tried, unless one foreign solid stayed favoured. The figures are rev-vdW-DF2's. Its new cases are too few for a pass. Of 6 processes that grew the metal, it grew it in 3, but all of those are just old cases with one more dose. In 6 that grew an oxide or a nitride, it grew no metal, but nothing else either. For 7 precursors, its temperatures of decomposition were a mean 219 K from the published ones (42% of the absolute temperature; +162 K with its sign), or 120 K (23%; +40 K) if their carbon can become graphite, against 85 K for guessing their median. Many of the published ones are only upper bounds, and one is disputed. On the old cases, which are no test of the changes, it grew the metal in 19 of the 24 that did (RPBE in 4, and rev-vdW-DF2 in 2 if every adsorbate crowds every other), and wrongly in 3 of the 11 that didn't. It was off by 78 K (16%; +58 K) in 18 lowest reported temperatures of growth, against 47 K for guessing, and by 267 K (50%; +255 K) in 8 of decomposition, or 126 K (24%; +37 K) with graphite, against 86 K. Temperatures outside 50 to 650 °C count as those ends, and without graphite 9 of the 15 precursors didn't decompose below 650 °C. Most of the processes that grew the metal burn the ligands of Ru, Rh or Ir, and none confirms the model's growth from a chloride, or of a silicide or an aluminide.", "Against the tabulated enthalpies of 26 whole reactions of 12 precursors (halides, carbonyls and RuO₄), for each molecule of precursor, the mean absolute error was 1.57 eV (47% of the mean size) in rev-vdW-DF2, 1.59 (47%) in r²SCAN+rVV10, 1.94 (57%) in optB88-vdW and 1.76 (52%) in RPBE. Every one was too far uphill in every method, so the methods' spread doesn't show this error. VASP repeated three of them in all but RPBE, and was a further 0.05 to 0.36 eV uphill (2% to 13% of the error). In rev-vdW-DF2, 93 differences between them of over 0.3 eV (5.1 on average) were 15% off, and 95% had the right sign. So rev-vdW-DF2 missed our pass mark (0.5 eV and 15%). For 3 that burn two precursors' ligands, the mean absolute error was 5.53 eV (8.9% of the mean size) in rev-vdW-DF2, 4.46 (7.1%) in r²SCAN+rVV10, 5.67 (9.1%) in optB88-vdW and 4.88 (7.8%) in RPBE. So rev-vdW-DF2 missed our pass mark (the same).", "Against 15 barriers of small molecules on Ru, Rh, Ir and NiAl, derived from measurements (three are those of functionals that match molecular beams, one of them RPBE), the mean absolute error was 0.41 eV (46% of the mean size) in rev-vdW-DF2, 0.50 (55%) in r²SCAN+rVV10, 0.35 (39%) in optB88-vdW and 0.16 (18%) in RPBE. On average rev-vdW-DF2 put the 7 from the gas 0.56 eV (77%) too low, the 5 splittings on the surface 0.29 eV (31%) too low and the 3 recombinations 0.28 eV (22%) too high. In rev-vdW-DF2, 29 differences between them of over 0.2 eV (0.87 on average) were 58% off, and 86% had the right sign. So rev-vdW-DF2 missed our pass mark (0.2 eV and 25%, with differences under 50% off and 85% right in sign). RPBE met it. Trends between faces are barely tested. No measured case had a halogen, a precursor or a large ligand, or was on Mo or a silicide.", "Against 9 binding energies of H, O and small molecules on Ru, Rh and Ir, derived from measurements, the mean absolute error was 0.33 eV (29% of the mean size) in rev-vdW-DF2, 0.49 (43%) in r²SCAN+rVV10, 0.33 (29%) in optB88-vdW and 0.29 (25%) in RPBE. In rev-vdW-DF2, all of them were too strong. RPBE's error is mostly that of NH₃ and two alkanes, which it binds too weakly or not at all. In rev-vdW-DF2, 7 differences between them of over 0.2 eV (0.61 on average) were 25% off, and 100% had the right sign. So rev-vdW-DF2 missed our pass mark (0.2 eV and 25%, with differences under 50% off and 85% right in sign). Trends between faces are barely tested. No measured case had a halogen, a precursor or a large ligand, or was on Mo or a compound."], "this_network": {"fragments": 63, "steps": {"with a saddle": 75, "with no saddle on their lowest proposed path": 3, "with an estimated top": 3, "dropped, since a fragment of theirs falls apart by itself": 1}, "layers": 13}, "how_steps_are_given": "Each functional's list is the reaction energy and the barrier (electronic, in eV), and log10 of the rate constant per second at 200, 300 and 400 °C. All are for the bare face, and count from reactants that lie apart, so crowding changes them. A rate is the constant times each reactant's coverage, and a landing's is for one site at its dose's pressure. The bonds and the prefactor are rev-vdW-DF2's, and the prefactor goes with the electronic barrier at 300 °C. The lists of fastest steps rank only scissions, chosen transfers and desorption, and not additions or most other reverse steps, which may be faster.", "cycle": {"simulation": "rev-vdW-DF2's at 400 °C", "outcome": "the cycles deposit an excess of the co-reactant's metal, with solid C favoured; the co-reactant by itself, from the clean face, goes on depositing its own metal", "route": "A closed route for one unit of film, which doesn't run at any useful rate. It's pieced together from the commonest steps in any of that simulation's cycles, with a preference for taking up a co-reactant and for ordinary by-products.", "net": {"reaction": "Al(CH3CH(CH2)CH3)3(g) + RhH(PF3)4(g) → RhAl(s) + 3 CH3C(CH2)CH3(g) + 4 PF3(g) + 2 H2(g)", "electronic energy, and free energy at 200, 300 and 400 °C with each gas at 1 bar, in eV": {"rev-vdW-DF2": [1.83, -3.83, -4.87, -5.89], "r²SCAN+rVV10": [2.81, -2.85, -3.88, -4.91], "optB88-vdW": [1.92, -3.74, -4.77, -5.8], "RPBE": [0.79, -4.87, -5.9, -6.92]}, "agreement": "The functionals agree on the sign at 300 °C, where they differ by up to 2.02 eV, or 42% of its mean size.", "by_other_methods": {"about": "Enthalpy at 298 K, partly from measurement. The gases and the solid's free atoms are in each method, in Gaussians, with rev-vdW-DF2's vibrations. The atoms condense by their elements' measured enthalpies of sublimation (CRC Handbook, 2000), and a compound forms from its elements in rev-vdW-DF2. It has no spin–orbit coupling, whose lowering of a heavy atom would put deposition further downhill. No rate or simulation uses it. Against the tabulated enthalpies of 12 reductions of gaseous halides and oxides by H₂, the mean absolute error was 0.46 eV (20% of the mean size) in ωB97M-V, 0.55 (23%) in ωB97M(2) and 0.35 (15%) in CCSD(T). So ωB97M-V missed our pass mark (0.5 eV and 15%). On the 26 reactions by which the slabs' methods were checked, the mean absolute error was 0.72 eV (21% of the mean size) in ωB97M-V, 0.85 (25%) in ωB97M(2) and 0.32 (9.4%) in CCSD(T). On the 3 that burn ligands, the mean absolute error was 1.68 eV (2.7% of the mean size) in ωB97M-V, 1.68 (2.7%) in ωB97M(2) and 0.32 (2.1%) in CCSD(T) (on the 1 that gave a value). No scored case had Rh or Ir.", "enthalpy_at_25_°C_eV": {"CCSD(T)": 1.65, "ωB97M-V": 1.44, "ωB97M(2)": 2.04}}}, "doses": [{"dose": "RhH(PF3)4", "sum": "RhH(PF3)4(g) + Al* → RhAl(s) + 4 PF3(g) + 1/2 H2(g)", "steps": [{"step": "RhH(PF3)4(g) → RhH(PF3)4*", "rev-vdW-DF2": [-0.58, 0.0, 3.6, 3.5, 3.0], "r²SCAN+rVV10": [-0.72, 0.0, 3.6, 3.5, 3.5], "optB88-vdW": [-0.78, 0.0, 3.6, 3.5, 3.5], "RPBE": [0.34, 0.34, -5.3, -4.5, -3.8]}, {"step": "RhH(PF3)4* → Rh(PF3)4* + H*", "note": "In DFT further bonds parted beyond its top.", "rev-vdW-DF2": [-1.43, 0.23, 10.8, 11.1, 11.3], "r²SCAN+rVV10": [-1.75, 0.07, 12.5, 12.5, 12.5], "optB88-vdW": [-1.25, 0.27, 10.4, 10.8, 11.1], "RPBE": [-0.11, 0.84, 4.3, 5.7, 6.8], "bonds_at_the_saddle": "Rh–H 2.16 Å", "log10_prefactor": 13.1}, {"step": "Rh(PF3)4* → Rh(PF3)3* + PF3*", "rev-vdW-DF2": [-1.86, 0.06, 11.0, 11.2, 11.3], "r²SCAN+rVV10": [-2.03, 0.0, 11.8, 11.8, 11.8], "optB88-vdW": [-1.87, 0.01, 11.6, 11.7, 11.7], "RPBE": [-2.27, 0.0, 12.7, 12.5, 12.4], "bonds_at_the_saddle": "Rh–P 3.00 Å", "log10_prefactor": 11.7}, {"step": "Rh(PF3)3* → Rh(PF3)2* + PF3*", "rev-vdW-DF2": [-0.77, 0.57, 6.3, 7.4, 8.1], "r²SCAN+rVV10": [-0.8, 0.67, 5.3, 6.5, 7.4], "optB88-vdW": [-0.73, 0.57, 6.3, 7.3, 8.1], "RPBE": [-0.85, 0.62, 5.8, 7.0, 7.8], "bonds_at_the_saddle": "Rh–P 2.35 Å", "log10_prefactor": 12.4}, {"step": "Rh(PF3)2* → Rh(PF3)* + PF3*", "rev-vdW-DF2": [0.05, 0.62, 6.0, 7.1, 7.9], "r²SCAN+rVV10": [-0.02, 0.59, 6.3, 7.3, 8.1], "optB88-vdW": [0.08, 0.68, 5.3, 6.6, 7.4], "RPBE": [-0.01, 0.83, 3.8, 5.3, 6.3], "bonds_at_the_saddle": "Rh–P 2.85 Å", "log10_prefactor": 12.5}, {"step": "Rh(PF3)* → Rh* + PF3*", "rev-vdW-DF2": [0.05, 1.03, 1.5, 3.4, 4.7], "r²SCAN+rVV10": [-0.01, 0.97, 2.1, 3.9, 5.1], "optB88-vdW": [0.07, 1.04, 1.3, 3.2, 4.6], "RPBE": [0.07, 1.08, 0.8, 2.9, 4.3], "bonds_at_the_saddle": "Rh–P 3.48 Å", "log10_prefactor": 12.4}, {"step": "PF3* → PF3(g)", "times": "4", "rev-vdW-DF2": [1.74, 1.74, -1.0, 2.0, 4.1], "r²SCAN+rVV10": [2.14, 2.14, -5.3, -1.6, 1.1], "optB88-vdW": [1.7, 1.7, -0.6, 2.3, 4.4], "RPBE": [1.19, 1.19, 4.8, 6.8, 8.2], "log10_prefactor": 17.3}, {"step": "2 H* → H2*", "times": "1/2", "rev-vdW-DF2": [0.47, 0.48, 7.8, 8.9, 9.7], "r²SCAN+rVV10": [0.49, 0.49, 7.6, 8.8, 9.6], "optB88-vdW": [0.45, 0.48, 8.0, 9.1, 9.9], "RPBE": [0.43, 0.45, 8.3, 9.3, 10.0], "bonds_at_the_saddle": "H–H 1.18 Å", "log10_prefactor": 13.2}, {"step": "H2* → H2(g)", "times": "1/2", "rev-vdW-DF2": [0.52, 0.52, 9.4, 10.3, 10.9], "r²SCAN+rVV10": [0.71, 0.71, 7.3, 8.5, 9.4], "optB88-vdW": [0.41, 0.41, 10.5, 11.2, 11.6], "RPBE": [0.3, 0.3, 11.7, 12.1, 12.5], "log10_prefactor": 14.8}, {"step": "Rh* → Rh(s)", "reaction_energy_eV": {"rev-vdW-DF2": -1.04, "r²SCAN+rVV10": -1.07, "optB88-vdW": -0.93, "RPBE": -0.76}}, {"step": "Rh(s) + Al* → RhAl(s)", "reaction_energy_eV": {"rev-vdW-DF2": -1.54, "r²SCAN+rVV10": -1.76, "optB88-vdW": -1.51, "RPBE": -1.76}}]}, {"dose": "Al(CH3CH(CH2)CH3)3", "sum": "Al(CH3CH(CH2)CH3)3(g) → Al* + 3 CH3C(CH2)CH3(g) + 3/2 H2(g)", "steps": [{"step": "Al(CH3CH(CH2)CH3)3(g) → Al(CH3CH(CH2)CH3)3*", "rev-vdW-DF2": [-1.73, 0.0, 4.8, 4.7, 4.7], "r²SCAN+rVV10": [-2.06, 0.0, 4.8, 4.7, 4.7], "optB88-vdW": [-1.77, 0.0, 4.8, 4.7, 4.7], "RPBE": [0.54, 0.54, -6.9, -5.9, -5.1]}, {"step": "Al(CH3CH(CH2)CH3)3* → Al(CH3CH(CH2)CH3)2* + CH3CH(CH2)CH3*", "note": "Its lowest proposed path had no saddle. Any further barrier is the height of a pose on that path over the lowest one.", "rev-vdW-DF2": [-0.66, 0.0, 13.0, 13.1, 13.1], "r²SCAN+rVV10": [-0.63, 0.0, 13.0, 13.1, 13.1], "optB88-vdW": [-0.67, 0.0, 13.0, 13.1, 13.1], "RPBE": [-0.79, 0.0, 13.0, 13.1, 13.1], "log10_prefactor": 13.1}, {"step": "Al(CH3CH(CH2)CH3)2* → Al(CH3CH(CH2)CH3)* + CH3CH(CH2)CH3*", "rev-vdW-DF2": [0.01, 0.39, 8.2, 9.0, 9.5], "r²SCAN+rVV10": [0.01, 0.38, 8.4, 9.1, 9.6], "optB88-vdW": [0.12, 0.46, 7.5, 8.4, 9.0], "RPBE": [-0.33, 0.3, 9.2, 9.8, 10.2], "bonds_at_the_saddle": "Al–C 2.69 Å", "log10_prefactor": 12.4}, {"step": "Al(CH3CH(CH2)CH3)* → Al* + CH3CH(CH2)CH3*", "rev-vdW-DF2": [0.83, 1.38, -2.0, 0.5, 2.2], "r²SCAN+rVV10": [0.92, 1.47, -3.0, -0.3, 1.5], "optB88-vdW": [0.89, 1.41, -2.3, 0.2, 2.0], "RPBE": [1.3, 1.87, -7.1, -3.8, -1.4], "bonds_at_the_saddle": "Al–C 2.64 Å", "log10_prefactor": 12.6}, {"step": "CH3CH(CH2)CH3* → CH3C(CH2)CH3* + H*", "times": "3", "rev-vdW-DF2": [-0.41, 0.45, 8.9, 9.6, 10.0], "r²SCAN+rVV10": [-0.52, 0.41, 9.3, 9.9, 10.3], "optB88-vdW": [-0.32, 0.54, 7.9, 8.7, 9.3], "RPBE": [-0.17, 0.62, 7.1, 8.1, 8.8], "bonds_at_the_saddle": "C–H 1.39 Å", "log10_prefactor": 13.5}, {"step": "CH3C(CH2)CH3* → CH3C(CH2)CH3(g)", "times": "3", "rev-vdW-DF2": [0.93, 0.93, 8.1, 9.6, 10.7], "r²SCAN+rVV10": [1.1, 1.1, 6.3, 8.1, 9.5], "optB88-vdW": [0.89, 0.89, 8.5, 10.0, 11.0], "RPBE": [-0.1, 0.0, 13.0, 13.1, 13.1], "log10_prefactor": 17.8}, {"step": "2 H* → H2*", "times": "3/2", "values": "as above"}, {"step": "H2* → H2(g)", "times": "3/2", "values": "as above"}]}]}, "competing_reactions": {"fastest_steps_of_each_reactant_and_ligand": {"RhH(PF3)4*": [{"step": "RhH(PF3)4* → RhH(PF3)4(g)", "rev-vdW-DF2": [0.58, 0.58, 12.1, 13.0, 13.1], "r²SCAN+rVV10": [0.72, 0.72, 10.6, 11.8, 12.5], "optB88-vdW": [0.78, 0.78, 10.0, 11.2, 12.1], "RPBE": [-0.34, 0.0, 13.0, 13.1, 13.1], "log10_prefactor": 18.1}, {"step": "RhH(PF3)4* → Rh(PF3)4* + H*", "values": "as above"}, {"step": "RhH(PF3)4* + H* → Rh(PF3)4* + H2*", "rev-vdW-DF2": [-0.96, 0.71, 6.5, 7.7, 8.7], "r²SCAN+rVV10": [-1.26, 0.83, 5.2, 6.7, 7.7], "optB88-vdW": [-0.8, 0.67, 6.9, 8.1, 8.9], "RPBE": [0.31, 0.86, 4.8, 6.4, 7.5], "bonds_at_the_saddle": "Rh–H 2.33 Å, H–H 0.96 Å", "log10_prefactor": 14.0}], "Al(CH3CH(CH2)CH3)3*": [{"step": "Al(CH3CH(CH2)CH3)3* → Al(CH3CH(CH2)CH3)2* + CH3CH(CH2)CH3*", "values": "as above"}, {"step": "Al(CH3CH(CH2)CH3)3* → Al(CH3CH(CH2)CH3)3(g)", "rev-vdW-DF2": [1.73, 1.73, 0.5, 3.8, 6.0], "r²SCAN+rVV10": [2.06, 2.06, -3.0, 0.8, 3.5], "optB88-vdW": [1.77, 1.77, 0.0, 3.4, 5.7], "RPBE": [-0.54, 0.0, 13.0, 13.1, 13.1], "log10_prefactor": 18.9}], "PF3*": [{"step": "PF3* → PF2* + F*", "rev-vdW-DF2": [-0.2, 0.94, 3.8, 5.5, 6.7], "r²SCAN+rVV10": [-0.13, 1.13, 1.7, 3.8, 5.2], "optB88-vdW": [-0.23, 0.86, 4.6, 6.1, 7.2], "RPBE": [-0.15, 1.02, 2.8, 4.7, 6.0], "bonds_at_the_saddle": "P–F 2.62 Å", "log10_prefactor": 13.7}, {"step": "PF3* → PF3(g)", "values": "as above"}], "CH3CH(CH2)CH3*": [{"step": "CH3CH(CH2)CH3* → CH3C(CH2)CH3* + H*", "values": "as above"}]}, "the_precursor_alone": {"about": "One dose and purge of the precursor on the clean face at 400 °C, in rev-vdW-DF2's simulation.", "gases_given_off_less_taken_up_per_nm2": {"RhH(PF3)4(g)": -0.84, "AlF3(g)": 0.56, "H2(g)": 0.35, "HF(g)": 0.14, "PF3(g)": 0.1}, "left_on_each_nm2": {"P*": 3.2, "AlF3*": 2.2, "F*": 0.56, "Rh*": 0.51, "AlF2*": 0.36}, "one_of_its_routes": "4 RhAl(s) + RhH(PF3)4(g) → 5 Rh(s) + 4 AlF3* + 1/2 H2(g) + 4 P*", "steps": [{"step": "RhH(PF3)4(g) → RhH(PF3)4*", "values": "as above"}, {"step": "RhH(PF3)4* → Rh(PF3)4* + H*", "values": "as above"}, {"step": "Rh(PF3)4* → Rh(PF3)3* + PF3*", "values": "as above"}, {"step": "Rh(PF3)3* → Rh(PF3)2* + PF3*", "values": "as above"}, {"step": "Rh(PF3)2* → Rh(PF3)* + PF3*", "values": "as above"}, {"step": "Rh(PF3)* → Rh* + PF3*", "values": "as above"}, {"step": "PF3* → PF2* + F*", "times": "4", "values": "as above"}, {"step": "PF2* → PF* + F*", "times": "4", "rev-vdW-DF2": [0.05, 0.33, 9.8, 10.4, 10.8], "r²SCAN+rVV10": [0.24, 0.4, 9.0, 9.7, 10.3], "optB88-vdW": [-0.12, 0.26, 10.6, 11.0, 11.3], "RPBE": [0.16, 0.41, 8.9, 9.7, 10.2], "bonds_at_the_saddle": "F–P 2.68 Å", "log10_prefactor": 13.3}, {"step": "PF* → F* + P*", "times": "4", "note": "Its top isn't a converged saddle, but is held where a learned potential's was.", "rev-vdW-DF2": [-0.07, 10.2, 10.6, 10.9], "r²SCAN+rVV10": [-0.2, 0.21, 10.2, 10.6, 10.9], "optB88-vdW": [-0.15, 0.26, 9.8, 10.3, 10.6], "RPBE": [-0.15, 0.15, 10.9, 11.2, 11.4], "log10_prefactor": 12.5}, {"step": "2 H* → H2*", "times": "1/2", "values": "as above"}, {"step": "H2* → H2(g)", "times": "1/2", "values": "as above"}, {"step": "Rh* → Rh(s)", "values": "as above"}, {"step": "RhAl(s) → Rh(s) + Al*", "times": "4", "reaction_energy_eV": {"rev-vdW-DF2": 1.54, "r²SCAN+rVV10": 1.76, "optB88-vdW": 1.51, "RPBE": 1.76}}, {"step": "Al* + F* → AlF*", "times": "4", "rev-vdW-DF2": [-1.41, 0.15, 10.7, 11.0, 11.2], "r²SCAN+rVV10": [-1.53, 0.31, 9.0, 9.6, 10.0], "optB88-vdW": [-1.36, 0.13, 10.9, 11.1, 11.3], "RPBE": [-1.56, 0.17, 10.5, 10.8, 11.0], "bonds_at_the_saddle": "Al–F 2.39 Å", "log10_prefactor": 12.3}, {"step": "AlF* + F* → AlF2*", "times": "4", "rev-vdW-DF2": [-0.68, 0.17, 10.5, 10.8, 11.0], "r²SCAN+rVV10": [-0.71, 0.27, 9.4, 9.9, 10.3], "optB88-vdW": [-0.68, 0.15, 10.7, 10.9, 11.1], "RPBE": [-0.6, 0.19, 10.2, 10.6, 10.8], "bonds_at_the_saddle": "Al–F 2.54 Å", "log10_prefactor": 12.3}, {"step": "AlF2* + F* → AlF3*", "times": "4", "rev-vdW-DF2": [-0.57, 0.09, 11.2, 11.4, 11.5], "r²SCAN+rVV10": [-0.64, 0.08, 11.2, 11.4, 11.5], "optB88-vdW": [-0.59, 0.08, 11.3, 11.4, 11.5], "RPBE": [-0.5, 0.12, 10.8, 11.1, 11.2], "bonds_at_the_saddle": "Al–F 3.06 Å", "log10_prefactor": 12.1}]}, "by_thermodynamics": {"about": "Each reactant's most favourable overall reaction by itself or with the film, whatever its rate, among the calculated solids and this network's gases, by rev-vdW-DF2's free energy at 300 °C.", "RhH(PF3)4": {"reaction": "4 RhAl(s) + RhH(PF3)4(g) → 4 AlF3(s) + 2 Rh2P(s) + RhP2(s) + 1/2 H2(g)", "electronic energy, and free energy at 200, 300 and 400 °C with each gas at 1 bar, in eV": {"rev-vdW-DF2": [-17.43, -15.93, -15.61, -15.31], "r²SCAN+rVV10": [-18.99, -17.49, -17.17, -16.87], "optB88-vdW": [-18.78, -17.27, -16.96, -16.65], "RPBE": [-13.22, -11.72, -11.4, -11.1]}, "agreement": "The functionals agree on the sign at 300 °C, where they differ by up to 5.77 eV, or 38% of its mean size."}, "Al(CH3CH(CH2)CH3)3": {"reaction": "Al(CH3CH(CH2)CH3)3(g) → 1/4 Al4C3(s) + 9/2 C(s) + 27/4 CH4(g)", "electronic energy, and free energy at 200, 300 and 400 °C with each gas at 1 bar, in eV": {"rev-vdW-DF2": [-2.94, -6.81, -7.52, -8.21], "r²SCAN+rVV10": [-3.08, -6.95, -7.65, -8.34], "optB88-vdW": [-2.96, -6.83, -7.54, -8.23], "RPBE": [-3.07, -6.94, -7.64, -8.34]}, "agreement": "The functionals agree on the sign at 300 °C, where they differ by up to 0.13 eV, or 2% of its mean size."}}, "decomposition_in_the_gas": {"method": "Single points in Gaussian bases in our DFT code, on PBE0-D3(BJ) structures, for the single steps that a search with the learned potential OrbMol-v2 found likeliest. Saddles have transition-state theory's rates, and bonds that break without one a ceiling, from rejoining at every collision. The rates are for 10 Pa of the vapour in 100 Pa of N2, and are forward ones alone, so less is lost where the products rejoin. Surfaces, chains and routes of several steps aren't counted, and can be far faster. Against 5 measured rates of silanes' and aluminium alkyls' eliminations at high pressure, the rates were off by a mean factor of 18.1 in ωB97M-V, 19.8 in PBE0-D3(BJ) and 86.0 in r²SCAN-D4. As free-energy barriers, in ωB97M-V, 8 differences between them of over 0.2 eV (0.68 on average) were 29% off, and 100% had the right sign. So ωB97M-V missed our pass mark (tenfold, with differences under 50% off and 85% right in sign). No transition metal's rate was checked, nor the slowing at low pressure. These rates aren't in the simulation.", "RhH(PF3)4": {"fastest_at_400_°C": "RhH(PF3)4 → RhH(PF3)3 + PF3", "log10 of a ceiling on the calculated channels' forward rate per second at 200, 300 and 400 °C": {"ωB97M-V": [5.9, 6.6, 6.8], "PBE0-D3(BJ)": [5.0, 6.5, 6.7], "r²SCAN-D4": [4.2, 6.3, 6.7], "ωB97M(2)": [4.5, 6.4, 6.7], "CCSD(T)": [5.4, 6.5, 6.7]}}, "Al(CH3CH(CH2)CH3)3": {"fastest_at_400_°C": "Al(CH3CH(CH2)CH3)3 → AlH(CH3CH(CH2)CH3)2 + CH3C(CH2)CH3", "doubts": ["Some of these results are doubtful; see the notes after them."], "log10 of the calculated channels' forward rate per second at 200, 300 and 400 °C": {"ωB97M-V": [1.4, 3.6, 5.1], "PBE0-D3(BJ)": [2.2, 4.3, 5.7], "r²SCAN-D4": [3.6, 5.4, 6.4], "ωB97M(2)": [1.1, 3.3, 4.9], "CCSD(T)": [1.1, 3.3, 4.9]}, "notes_on_the_results": {"doubts": ["This molecule is one of the check's. At 140 °C and high pressure, ωB97M-V's rate for single molecules is 280 times too fast."]}}}}, "simulated_growth": {"about": "Simulated every 25 °C. Growth is the metal's atoms a nm² in the last cycle, and counts from 0.15. It's unlimited, as in chemical vapour deposition, if it's over 30 or if a dose of the precursor by itself still deposits over a quarter as much after 200 to 1,900 s of it, on the shared steps, which lack any traps or routes that this cycle's add. That deposit may then still be changing, by tenfold or more. What one reactant deposits otherwise is named at about that share, and etching is a net loss of the metal. Such rates assume an endless supply of gas. Self-limited growth needn't be saturated, since the cycle may clear the residues that stop a reactant by itself. A window is where growth is self-limited, the metal's share of the deposit is within 9 at.% of the film's, the precursor doesn't go on depositing with its residues, and no foreign solid is named. One is named only if it's favoured at the end of every dose (in unlimited growth, of the precursor's), among the elements and the incomplete set of compounds, nearly all binary, that were calculated. The face also has to hold over one atom a nm² of each of its foreign elements, even if only in whole ligands, so a solid may be favoured within a window too. Of several, the one that gains most for each of its atoms is named, though another may be more stable. Where the cycles swing, and no solid passes that test in all of them, one that passes it in over half of them is named. All four functionals put every checked deposition from a halide, a carbonyl or RuO4 too far uphill, by about half of its enthalpy's mean size, so a lack of growth, or etching, may be false even where they agree.", "doubt": "Any metal from the precursor by itself grows at this compound face's rates, though it would soon cover the face, so such growth may be false. AlF3 leaves as fast as its vapour pressure in the model allows at 375 °C in rev-vdW-DF2; 425 °C in optB88-vdW. That rate is an upper bound, and the pressure can be several powers of ten off, so any etching, onset or end of growth there is unsure. Near or below the simulated amounts of AlF*, DFT's layers rebuild the face or react, so their saturation is unsure, and a real face may go on reacting.", "rev-vdW-DF2": {"outcomes": {"50 to 75 °C": "no growth of RhAl, with solid Rh2P favoured", "100 to 175 °C": "no growth of RhAl, with solid C favoured", "200 °C": "no growth of RhAl, with solid C favoured; the co-reactant by itself, from the clean face, goes on depositing its own metal", "225 to 250 °C": "no growth of RhAl, with solid Rh2P favoured; the co-reactant by itself, from the clean face, goes on depositing its own metal", "275 to 325 °C": "no growth of RhAl, with solid C favoured; the co-reactant by itself, from the clean face, goes on depositing its own metal", "350 to 525 °C": "the cycles deposit an excess of the co-reactant's metal, with solid C favoured; the co-reactant by itself, from the clean face, goes on depositing its own metal", "550 to 650 °C": "the cycles deposit an excess of the co-reactant's metal, with solid AlP favoured; the co-reactant by itself, from the clean face, goes on depositing its own metal"}, "°C": [100, 150, 200, 250, 300, 350, 400], "Rh in a cycle": [0, 0, 0.01, 0.019, 0.011, 0.02, 0.03], "Al in a cycle": [0, 0, 0, 0, 0.011, 11, 370], "Rh from the precursor alone": [0, 0, 0.013, 0.029, 0.03, 0.028, 0.028], "atoms from Al(CH3CH(CH2)CH3)3 alone, in one dose after a long exposure of the clean face": [0, 0, 0.36, 7.9, 94, 460, 1500], "still_changing_in_the_last_cycle": "400 to 650 °C", "at_325_°C_where_the_cycles_give_no_growth": {"left_on_each_nm2": {"Al*": 16, "AlF*": 7.9, "P*": 4.8, "C2*": 1.6}, "most_limiting_step": "RhH(PF3)4* → Rh(PF3)4* + H*, in the dose and purge of RhH(PF3)4. Its barrier on the bare face is 0.23 eV. Made ten times faster both ways, it raises the growth a few cycles later from 0.015 to 0.13, the most of 19 tried that pile up no residue. Over the last 20 of 200 more cycles the mean growth is 0.13 with that haste, and 0.015 without."}}, "r²SCAN+rVV10": {"outcomes": {"50 to 175 °C": "no growth of RhAl, with solid Rh2P favoured", "200 °C": "unlimited growth, off the film's composition, with solid Rh2P favoured", "225 °C": "unlimited growth, off the film's composition, with solid Rh2P favoured; the co-reactant by itself, from the clean face, goes on depositing its own metal", "250 to 350 °C": "unlimited growth, off the film's composition, with solid C favoured; the co-reactant by itself, from the clean face, goes on depositing its own metal", "375 to 450 °C": "unlimited growth, with solid C favoured; the co-reactant by itself, from the clean face, goes on depositing its own metal", "475 °C": "unlimited growth, with solid C favoured; the co-reactant by itself, from the clean face, goes on depositing its own metal; the precursor by itself deposits more if its residues can form Rh2P", "500 °C": "unlimited growth, off the film's composition, with solid C favoured; the co-reactant by itself, from the clean face, goes on depositing its own metal; the precursor by itself deposits more if its residues can form Rh2P", "525 °C": "unlimited growth, off the film's composition, with solid AlP favoured; the co-reactant by itself, from the clean face, goes on depositing its own metal; the precursor by itself deposits more if its residues can form Rh2P", "550 to 650 °C": "unlimited growth, off the film's composition, with solid C favoured; the co-reactant by itself, from the clean face, goes on depositing its own metal; the precursor by itself deposits more if its residues can form Rh2P"}, "°C": [100, 150, 200, 250, 300, 350, 400], "Rh in a cycle": [0.1, 0.13, 0.17, 0.25, 0.31, 0.32, 0.33], "Al in a cycle": [0, 0, 0, 0, 0.013, 0, 0.33], "Rh from the precursor alone": [0.1, 0.12, 0.18, 0.27, 0.36, 0.33, 0.33], "atoms from Al(CH3CH(CH2)CH3)3 alone, in one dose after a long exposure of the clean face": [0, 0, 0, 1.0, 15, 150, 830], "still_changing_in_the_last_cycle": "400, 450 and 500 to 650 °C", "where_the_layer_swings_from_cycle_to_cycle_so_that_the_last_ones'_mean_is_given": "375 °C", "at_175_°C_where_the_cycles_give_no_growth": {"left_on_each_nm2": {"AlF3*": 4.0, "PF2*": 3.6, "P*": 3.5, "AlF*": 1.8}, "most_limiting_step": "RhH(PF3)4* → Rh(PF3)4* + H*, in the dose and purge of RhH(PF3)4. Its barrier on the bare face is 0.07 eV. Made ten times faster both ways, it raises the growth a few cycles later from 0.14 to 0.45, the most of 9 tried that pile up no residue. Over the last 20 of 200 more cycles the mean growth is 0.44 with that haste, and 0.14 without."}}, "optB88-vdW": {"outcomes": {"50 to 175 °C": "no growth of RhAl, with solid Rh2P favoured", "200 to 225 °C": "no growth of RhAl, with solid AlF3 favoured; the co-reactant by itself, from the clean face, goes on depositing its own metal", "250 to 275 °C": "no growth of RhAl, with solid Rh2P favoured; the co-reactant by itself, from the clean face, goes on depositing its own metal", "300 °C": "no growth of RhAl, with solid AlP favoured; the co-reactant by itself, from the clean face, goes on depositing its own metal", "325 to 350 °C": "no growth of RhAl, with solid C favoured; the co-reactant by itself, from the clean face, goes on depositing its own metal", "375 to 650 °C": "the cycles deposit an excess of the co-reactant's metal, with solid C favoured; the co-reactant by itself, from the clean face, goes on depositing its own metal"}, "°C": [100, 150, 200, 250, 300, 350, 400], "Rh in a cycle": [0, 0, 0.0057, 0.014, 0.0067, 0.011, 0.016], "Al in a cycle": [0, 0, 0.0057, 0, 0.041, 0.72, 4.8], "Rh from the precursor alone": [0, 0, 0.0078, 0.019, 0.035, 0.054, 0.03], "atoms from Al(CH3CH(CH2)CH3)3 alone, in one dose after a long exposure of the clean face": [0, 0, 0.17, 3.9, 51, 270, 850], "still_changing_in_the_last_cycle": "300 to 325 and 375 to 650 °C", "at_350_°C_where_the_cycles_give_no_growth": {"left_on_each_nm2": {"Al*": 16, "P*": 8.0, "AlF*": 3.3, "Al(CH3CH(CH2)CH3)*": 1.9}, "most_limiting_step": "RhH(PF3)4* → Rh(PF3)4* + H*, in the dose and purge of RhH(PF3)4. Its barrier on the bare face is 0.27 eV. Made ten times faster both ways, it raises the growth a few cycles later from 0.011 to 0.098, the most of 15 tried that pile up no residue. Over the last 20 of 200 more cycles the mean growth is 0.023 with that haste, and 0.01 without."}}, "RPBE": {"outcomes": {"50 to 650 °C": "no growth of RhAl"}, "°C": [100, 150, 200, 250, 300, 350, 400], "Rh in a cycle": [0, 0, 0, 0, 0, 0, 0], "Al in a cycle": [0, 0, 0, 0, 0, 0, 0], "Rh from the precursor alone": [0, 0, 0, 0, 0, 0, 0], "at_400_°C_where_the_cycles_give_no_growth": {"left_on_each_nm2": {}}}, "rev-vdW-DF2, if every adsorbate crowds every other": {"50 °C": "no growth of RhAl", "75 to 200 °C": "no growth of RhAl, with solid C favoured", "225 to 650 °C": "no growth of RhAl, with solid AlP favoured"}}, "one_simulated_cycle": {"about": "Cycle 100 of rev-vdW-DF2's simulation at 400 °C, on each nm². Only the largest amounts are given.", "doses": [{"dose": "RhH(PF3)4", "gases_given_off_less_taken_up": {"PF3(g)": 0.1, "RhH(PF3)4(g)": -0.03, "H2(g)": 0.022, "CH3C(CH2)CH3(g)": 0.013}, "left_after_its_purge": {"Al*": 16, "P*": 7.2, "AlF*": 5.6, "C2*": 0.37, "Al(CH3CH(CH2)CH3)*": 0.15}, "change_in_solids": {"Al(s)": -0.16}}, {"dose": "Al(CH3CH(CH2)CH3)3", "gases_given_off_less_taken_up": {"CH3C(CH2)CH3(g)": 1100, "H2(g)": 550, "Al(CH3CH(CH2)CH3)3(g)": -370, "CH3CH(CH3)CH3(g)": 0.064, "AlF(g)": 0.059, "C2H2(g)": 0.031, "CH2CCH2(g)": 0.025}, "left_after_its_purge": {"Al*": 16, "P*": 7.2, "AlF*": 5.6, "C2*": 0.36, "Al(CH3CH(CH2)CH3)*": 0.17}, "change_in_solids": {"Al(s)": 370}}], "atoms_still_piling_up_in_each_cycle": {"H": 0.059, "P": 0.015, "C": 0.011}}, "simulated_window_up_to_400_°C": {"rev-vdW-DF2": "none", "r²SCAN+rVV10": "none", "optB88-vdW": "none", "RPBE": "none", "agreement": "No functional has one.", "rev-vdW-DF2, if every adsorbate crowds every other": "none"}}